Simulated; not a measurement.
{"formula": "La3Al2Ge4", "space_group": "C2/m", "property": "plasma frequency and Fermi velocity", "method": {"name": "r²SCAN", "program": "The DFT code and BoltzTraP2 26.3.1", "known_error": "In our tests on 28 metals, its plasma frequencies missed the measured ones by 13% in the median and were mostly too high, most of all in the magnets Fe and FeSn, at 1.7 and 2.6 times the measured."}, "notes": ["BoltzTraP2 interpolated the bands from 2018 irreducible k-points. The sums over the Fermi surface are at 300 K, without spin–orbit coupling. The plasma frequency is Drude's, unscreened. All electrons are taken to have one mean free path λ, which isn't calculated. Correlations that make electrons heavier are left out."], "values": {"plasma_frequency_eV": 3.05, "rms_fermi_velocity_1e5_m_per_s": 4.3, "resistivity_times_mean_free_path_1e-16_ohm_m2": 24.3, "lowest_plasma_frequency_eV": 2.64, "highest_plasma_frequency_eV": 3.28, "resistivity_times_mean_free_path_along_best_axis_1e-16_ohm_m2": 21.9, "resistivity_times_mean_free_path_along_worst_axis_1e-16_ohm_m2": 30.3}, "structure": {"cell": {"a": 11.778, "b": 4.26, "c": 9.017, "beta": 111.79}, "sites": [["La", "2a", 0, 0, 0], ["La", "4i", 0.3832, 0, 0.3096], ["Al", "4i", 0.317, 0, 0.6691], ["Ge", "4i", 0.1017, 0, 0.4008], ["Ge", "4i", 0.2829, 0, 0.9404]], "relaxed_in": "r²SCAN", "starting_structure": "a calculated one from the Alexandria database"}, "ground_state": {"method": "r²SCAN", "program": "dft", "energy_above_hull_meV_per_atom": 72, "magnetic_order": "none"}, "notes_on_the_results": {"notes": ["The plasma frequency is 3.28 eV along b, 3.19 at 18° from c and 2.64 at 18° from the normal to the bc plane, with a root mean square of 3.05. On their own k-mesh, these sums have 0.45 states per eV and atom at the Fermi level.", "The resistivity times λ is 21.9 × 10⁻¹⁶ Ω m² along b, 22.4 at 11° from c and 30.3 at 11° from the normal to the bc plane, with a harmonic mean of 24.3.", "The remaining notes are on the crystal's structure and ground state.", "Another structure of this formula, one from Alexandria in space group C2/m too but with its atoms arranged differently, lies 15 meV per atom below the crystal."]}, "run_times": {"this_property": ["r²SCAN single point with band energies, 7 runs (9 atoms, 240 k-points): from 14 s (bands at 125 k-points) to 57 s (bands at 2,018 k-points) on 16 vCPUs (AMD EPYC), summing to 3.0 min.", "BoltzTraP2, band interpolation and Boltzmann transport, 4 runs (9 atoms, 5 bands): from 3 s (125 irreducible k-points) to 17 s (2,018 irreducible k-points) on 4 vCPUs (Intel Xeon), summing to 28 s.", "Together these used 49 vCPU-minutes."]}}